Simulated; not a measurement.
{"formula": "Nb2VFe3", "space_group": "P6_3/mmc", "property": "plasma frequency and Fermi velocity", "method": {"name": "r²SCAN", "program": "The DFT code and BoltzTraP2 26.3.1", "known_error": "In our tests on 28 metals, its plasma frequencies missed the measured ones by 13% in the median and were mostly too high, most of all in the magnets Fe and FeSn, at 1.7 and 2.6 times the measured."}, "notes": ["BoltzTraP2 interpolated the bands from 280 irreducible k-points. The sums over the Fermi surface are at 300 K, without spin–orbit coupling. The plasma frequency is Drude's, unscreened. All electrons are taken to have one mean free path λ, which isn't calculated. Correlations that make electrons heavier are left out.", "These are the figures of the magnetic order that is given, and can change much with that order.", "The remaining notes are on the crystal's structure and ground state.", "r²SCAN can give a metal moments that are too large, or that the real one lacks, and can choose the wrong order."], "structure": {"cell": {"a": 4.881, "c": 8.089}, "sites": [["Nb", "4f", "1/3", "2/3", 0.0611], ["V", "2a", 0, 0, 0], ["Fe", "6h", 0.8311, 0.6622, 0.25]], "relaxed_in": "r²SCAN", "starting_structure": "a calculated one from the Open Quantum Materials Database"}, "values": {"plasma_frequency_eV": 2.12, "rms_fermi_velocity_1e5_m_per_s": 2.1, "resistivity_times_mean_free_path_1e-16_ohm_m2": 25.8, "lowest_plasma_frequency_eV": 1.66, "highest_plasma_frequency_eV": 2.31, "resistivity_times_mean_free_path_along_best_axis_1e-16_ohm_m2": 22.8, "resistivity_times_mean_free_path_along_worst_axis_1e-16_ohm_m2": 34.9}, "ground_state": {"method": "r²SCAN", "program": "dft", "energy_above_hull_meV_per_atom": 0, "magnetic_order": "antiferromagnetic"}, "notes_on_the_results": {"notes": ["The plasma frequency is 2.31 eV in the ab plane and 1.66 along c, with a root mean square of 2.12. On their own k-mesh, these sums have 0.54 states per eV and atom at the Fermi level.", "The resistivity times λ is 22.8 × 10⁻¹⁶ Ω m² in the ab plane and 34.9 along c, with a harmonic mean of 25.8."]}, "run_times": {"this_property": ["r²SCAN single point with band energies, 5 runs (12 atoms, 600 k-points, spin-polarised): from 24 s (bands at 56 k-points) to 59 s (bands at 320 k-points) on 16 vCPUs (AMD EPYC), summing to 3.6 min.", "BoltzTraP2, band interpolation and Boltzmann transport, 3 runs (12 atoms, 12 bands): from 4 s (56 irreducible k-points) to 5 s (280 irreducible k-points) on 4 vCPUs (AMD EPYC), summing to 13 s.", "Together these used 58 vCPU-minutes."]}}